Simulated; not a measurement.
{"formula": "MgCu4Zn2", "space_group": "I4/mmm", "property": "electric field gradients and quadrupole couplings", "method": {"name": "r²SCAN", "program": "dft", "known_error": "In our tests on 74 crystals, 83 quadrupole couplings of various elements lay typically 10% from the measured ones, and within 25% four times in five, though small ones can be far off."}, "notes": ["The gradients are for atoms at rest. Vzz is the tensor's principal value of largest size. A coupling is the size of eQVzz/h, for the isotope's tabulated quadrupole moment Q (Stone, IAEA, INDC(NDS)-0833, 2021)."], "caution": "Some of these results are doubtful; see the notes after them.", "values": {"sites": {"Mg": {"Vzz_1e21_V_per_m2": -0.14, "asymmetry": 0.0, "isotope": "25Mg", "quadrupole_coupling_size_MHz": 0.653, "highest_NQR_line_MHz": 0.196}, "Cu": {"Vzz_1e21_V_per_m2": 2.45, "asymmetry": 0.87, "Vzz_axis": "at right angles to c (towards a neighbouring Mg)", "isotope": "63Cu", "quadrupole_coupling_size_MHz": 13.0, "highest_NQR_line_MHz": 7.29}, "Zn": {"Vzz_1e21_V_per_m2": -1.41, "asymmetry": 0.0, "isotope": "67Zn", "quadrupole_coupling_size_MHz": 4.15, "highest_NQR_line_MHz": 1.24}}}, "structure": {"cell": {"a": 6.246, "c": 4.844}, "sites": [["Mg", "2a", 0, 0, 0], ["Cu", "8h", 0.3049, 0.3049, 0], ["Zn", "4d", 0, 0.5, 0.25]], "relaxed_in": "r²SCAN", "starting_structure": "a calculated one from the Alexandria database"}, "ground_state": {"method": "r²SCAN", "program": "dft", "energy_above_hull_meV_per_atom": 83, "magnetic_order": "none"}, "notes_on_the_results": {"notes": ["By Löwdin's projections, Cu's d orbitals hold 9.84 electrons, and dxy + dx²−y² − (dxz + dyz)/2 − dz² is −0.02, with z along the axis of Vzz. These counts move charge from anions to cations, so they compare only between sites with like neighbours, and to about 0.03 electron. A positive imbalance makes Vzz more positive, but uneven p orbitals, which aren't counted, often outweigh it.", "At Mg and Zn, a coarser mesh of k-points may change the gradient by up to a quarter, or by 0.04 × 10²¹ V/m² where it is small.", "Where the asymmetry is near 1, Vzz's sign and axis say little."]}, "run_times": {"this_property": ["r²SCAN single point with electric field gradients (7 atoms, 17×17×17 k-mesh): 15 s on 16 vCPUs (AMD EPYC).", "r²SCAN single point with electric field gradients (7 atoms, 13×13×13 k-mesh): 31 s on 4 vCPUs (Intel Xeon).", "r²SCAN single point (7 atoms, 10×10×10 k-mesh): 24 s on 4 vCPUs (Intel Xeon).", "Together these used 7.7 vCPU-minutes."]}}